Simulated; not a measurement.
{"formula": "Ce6Pd6P17", "space_group": "I-43m", "property": "plasma frequency and Fermi velocity", "method": {"name": "r²SCAN", "program": "The DFT code and BoltzTraP2 26.3.1", "known_error": "In our tests on 28 metals, its plasma frequencies missed the measured ones by 13% in the median and were mostly too high, most of all in the magnets Fe and FeSn, at 1.7 and 2.6 times the measured."}, "notes": ["BoltzTraP2 interpolated the bands from 282 irreducible k-points. The sums over the Fermi surface are at 300 K, without spin–orbit coupling, averaged over magnetic domains. The plasma frequency is Drude's, unscreened. All electrons are taken to have one mean free path λ, which isn't calculated. Correlations that make electrons heavier are left out.", "These are the figures of the magnetic order that is given, and can change much with that order.", "Where Ce's 4f states lie at the Fermi level, their correlation can make the real velocity and plasma frequency far lower.", "The remaining notes are on the crystal's structure and ground state.", "r²SCAN leaves the 4f electron of trivalent Ce at the Fermi level, which can make an insulator a metal. A partly filled 4f shell has several states in r²SCAN, and a calculation can end in one that is up to 0.1 eV per atom above the lowest.", "r²SCAN can give a metal moments that are too large, or that the real one lacks, and can choose the wrong order."], "caution": "The crystal's structure or ground state is in some doubt; see the notes after the results.", "structure": {"cell": {"a": 10.404}, "sites": [["Ce", "12e", 0.2846, 0, 0], ["Pd", "12d", 0.25, 0.5, 0], ["P", "2a", 0, 0, 0], ["P", "8c", 0.2178, 0.2178, 0.2178], ["P", "24g", 0.2104, 0.2104, 0.4293]], "relaxed_in": "r²SCAN", "starting_structure": "a measured one from the Crystallography Open Database"}, "values": {"plasma_frequency_eV": 1.46, "rms_fermi_velocity_1e5_m_per_s": 2.48, "resistivity_times_mean_free_path_1e-16_ohm_m2": 59.9, "spin_polarisation_of_current_percent": -3}, "ground_state": {"method": "r²SCAN", "program": "dft", "energy_above_hull_meV_per_atom": 36, "magnetic_order": "ferromagnetic", "kind_of_order_is_decided_in_this_method": false}, "notes_on_the_results": {"notes": ["The mean plasma frequency is 1.02 eV for the majority spin and 1.05 eV for the minority spin, which add in squares. In these sums the two spins have 0.16 and 0.10 states per eV and atom, with root-mean-square velocities of 2.22 and 2.82 × 10⁵ m/s. With one relaxation time, the current's spin polarisation is 3%, in favour of the minority spin.", "The remaining notes are on the crystal's structure and ground state.", "The magnetic order is undecided, since the lowest states are too close to rank with confidence."]}, "run_times": {"this_property": ["r²SCAN single point with band energies, with its SCF unconverged, 5 runs (29 atoms, 180 k-points, spin-polarised): from 19 min (bands at 129 k-points) to 25 min (bands at 39 k-points) on 16 vCPUs (AMD EPYC), summing to 1.8 h.", "r²SCAN single point with band energies, 5 runs (29 atoms, 180 k-points, spin-polarised): from 17 min (bands at 320 k-points) to 25 min (bands at 129 k-points) on 32 vCPUs, summing to 1.7 h.", "BoltzTraP2, band interpolation and Boltzmann transport, 3 runs (29 atoms): from 4 s (20 bands, 39 irreducible k-points) to 6 s (21 bands, 282 irreducible k-points) on 4 vCPUs, summing to 15 s.", "Together these used 83 vCPU-hours."]}}